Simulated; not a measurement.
{"formula": "SrPtRhO6", "space_group": "P312", "property": "effective masses", "method": {"name": "r²SCAN without spin–orbit coupling or phonons, as the bare bands' conductivity masses, averaged over each edge's carriers at 300 K", "program": "The DFT code and BoltzTraP2 26.3.1", "known_error": "We have no test on magnets or on bands as narrow as its electrons', whose masses depend strongly on the functional, and whose real carriers often hop as small polarons."}, "notes": ["A carrier's mass is the harmonic mean over directions.", "The distance to the next band is the least at one k-point, among the states within 0.1 eV of the edge.", "Spin–orbit coupling on its heavy atoms can change the masses markedly.", "The moments are held in their order, which a real crystal may have lost at 300 K. Another order, even of nearly the same energy, can halve or double a heavy mass.", "Values are capped at 50 mₑ. A heavier mass is only rough, and the interpolation's noise can make it far too light.", "The remaining notes are on the crystal's structure and ground state.", "The ground state's two gaps alone don't show whether spin–orbit coupling has inverted the bands.", "The magnetic orders were compared without spin–orbit coupling, which is strong on Rh, and can change which is lowest.", "r²SCAN can choose the wrong magnetic order, or give one to a crystal that really has none."], "caution": "Some of these results are doubtful; see the notes after them.", "values": {"electron_mass_mₑ": 16, "electron_masses_by_direction_mₑ": {"in the ab plane": 11, "along c": "over 50"}, "electron_density_of_states_mass_mₑ": 11, "effective_density_of_conduction_states_at_300_K_per_cm3": 8.6e+20, "distance_to_the_next_conduction_band_of_its_spin_eV": 0.2, "hole_mass_mₑ": 1.1, "hole_masses_by_direction_mₑ": {"in the ab plane": 0.73, "along c": "over 50"}, "hole_density_of_states_mass_mₑ": 2.8, "effective_density_of_valence_states_at_300_K_per_cm3": 1.2e+20, "distance_to_the_next_valence_band_of_its_spin_eV": 0.18}, "structure": {"cell": {"a": 5.207, "c": 5.342}, "sites": [["Sr", "1a", 0, 0, 0], ["Pt", "1d", "1/3", "2/3", 0.5], ["Rh", "1f", "2/3", "1/3", 0.5], ["O", "6l", 0.3732, 0.004, 0.3004]], "relaxed_in": "r²SCAN", "starting_structure": "a calculated one from the Alexandria database"}, "ground_state": {"method": "r²SCAN", "program": "dft", "energy_above_hull_meV_per_atom": 47, "magnetic_order": "antiferromagnetic"}, "notes_on_the_results": {"notes": ["Electrons: 10.8 mₑ in the ab plane and 270 along c, with a harmonic mean of 15.9. Their density-of-states mass, with all bands and valleys, is 10.6 mₑ. At the edge's own wavevector, the next band of its spin lies 0.22 eV higher. Among the states within 0.1 eV of the edge, that vertical distance falls to about 0.20 eV.", "Holes: 0.73 mₑ in the ab plane and 110 along c, with a harmonic mean of 1.10. Their density-of-states mass, with all bands and valleys, is 2.82 mₑ. At the edge's own wavevector, the next band of its spin lies 0.25 eV lower. Among the states within 0.1 eV of the edge, that vertical distance falls to about 0.18 eV.", "The gap of these bands, 0.11 eV, is well under HSE06's, 0.57, but HSE06 can overstate the gaps of such compounds, so either may be the nearer.", "The real crystal may be a metal, without these band edges.", "The magnetic cell is twice as large as the crystal's primitive cell. That folds the bands, so the next band can be the same one, brought from another wavevector.", "The remaining notes are on the crystal's structure and ground state.", "Without a U, the gap in r²SCAN of a compound with moments on an open d shell can be several times too narrow."]}, "run_times": {"this_property": ["r²SCAN single point with band energies, 6 runs (18 atoms, 500 k-points, spin-polarised): from 24 s (bands at 1 k-point) to 84 s (bands at 320 k-points) on 16 vCPUs (AMD EPYC), summing to 5.0 min.", "BoltzTraP2, band interpolation and Boltzmann transport (18 atoms, 12 bands, 297 irreducible k-points): 7 s on 4 vCPUs (AMD EPYC).", "Together these used 81 vCPU-minutes."]}}